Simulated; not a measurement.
{"formula": "CaMgIn2", "space_group": "P4/mmm", "property": "orbital make-up of the electronic states", "method": {"name": "r²SCAN, with Löwdin's projections of the states", "program": "our DFT code", "known_error": "In our tests on 61 crystals, our DFT code and VASP agreed within 0.05 eV on a centre and 1 point on a share nine times in ten, but another choice of orbitals often changes a share by 10 to 60% of itself, and typically moves a centre by 0.1 eV, or by 0.3 for an early metal's d and 0.7 for a metal's p."}, "notes": ["Our DFT code projects the states on free atoms' orbitals, made orthogonal by Löwdin's method, and our own script averages over energy, so counts and shares are approximate.", "A shell's centre is the mean energy of the middle 80% of its filled states, over all its element's atoms, and its marks are the means around their 10% and 90% points. Its count includes its share of the bonds, so a formally empty shell has one too.", "Energies are from the Fermi level, and states are counted down to −17 eV. A shell may have gaps between its marks, so its centre is a mean and needn't be a level. Weight in a distant band can pull a mark far out, and the centre too.", "Densities of states are of both spins, and are converged to about 5%, except beside narrow peaks and in dips. Those at the Fermi level are averaged over about 0.1 eV, so beside a steep edge they take in its tail.", "The rest of the states lies in shells that aren't named, such as most elements' outer s, or in no orbital, as between the atoms. Most metals' empty p shells aren't projected on, so their neighbours' counts and shares take in part of that weight.", "The empty d shell of Ca is projected on for the shares, and not for the counts.", "The d shell of Ca is wide enough to take in part of the neighbours' states, so its weight at the Fermi level can be too high.", "These states are calculated without spin–orbit coupling, which would split In 5p."], "values": {"filled_shells": {"In 5s": {"electrons_per_atom": 1.5, "centre_eV": -5.2, "lower_mark_eV": -7.4, "upper_mark_eV": -1.9}, "In 5p": {"electrons_per_atom": 2.7, "centre_eV": -2.1, "lower_mark_eV": -5.7, "upper_mark_eV": -0.4}}, "states_at_the_fermi_level_per_eV_per_atom": 0.46, "mean_states_per_eV_per_atom_in_ranges_from_the_fermi_level": {"−1.5 to 0 eV": 0.52, "−0.3 to 0 eV": 0.48, "0 to 0.3 eV": 0.46, "0 to 1.5 eV": 0.4}, "shares_at_the_fermi_level_percent": {"In 5p": 54, "Ca 3d": 30, "In 5s": 5, "the rest": 10}, "states_at_the_fermi_level_per_eV_per_atom_of_its_element": {"Ca 3d": 0.55, "In 5s": 0.05, "In 5p": 0.5}}, "structure": {"cell": {"a": 4.732, "c": 4.497}, "sites": [["Ca", "1a", 0, 0, 0], ["Mg", "1c", 0.5, 0.5, 0], ["In", "2e", 0, 0.5, 0.5]], "relaxed_in": "r²SCAN", "starting_structure": "a calculated one from the Alexandria database"}, "ground_state": {"method": "r²SCAN", "program": "our DFT code", "energy_above_hull_meV_per_atom": 75, "magnetic_order": "none"}, "notes_on_the_results": {"notes": ["Within 1.5 eV of the Fermi level the density of states, per eV and atom and averaged over about 0.1 eV, is highest (0.58) at −1.00 eV. Within 1.5 eV of the Fermi level it is lowest (0.32) at +0.65 eV."]}, "run_times": {"this_property": ["Our DFT code, r²SCAN single point with density of states, 2 runs (4 atoms, 8×8×8 k-mesh, 2,940-point k-mesh for the density of states): 32 s each on 4 vCPUs (Intel Xeon).", "Of these, the runs added for the analysis of the shells (methods run: r²SCAN) used 2.1 vCPU-minutes.", "Of these, the runs added for the analysis of the Fermi level (methods run: r²SCAN) used 2.1 vCPU-minutes.", "A calculation may also rest on runs that weren't added for it."]}}